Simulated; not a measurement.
{"formula": "BiIn2GaS6", "space_group": "P2_1/m", "property": "point defect", "of": {"defect": "Sn on In's site", "site": ["In", "2e", 0.4498, 0.25, 0.3563]}, "method": {"name": "HSE06 supercell at one k-point, with the atoms held where r²SCAN+rVV10 left them after a search in PBEsol, and corrected for its size", "program": "VASP 6.6.1, with our DFT code for the band gap and the permittivities, and pydefect 0.10.1 for the correction", "known_error": "Twenty donors' levels were 0.13 eV from measured ones on average, but the eight deeper than 0.1 eV were 0.3 off and the worst 1.2."}, "notes": ["Charges from +1 to −1 were calculated, in a supercell of 60 atoms whose images lie 11.2 Å apart. There, at one mean-value k-point, away from Γ, VASP relaxed twelve defect structures with PBEsol, and then, with r²SCAN+rVV10, the best at each charge that the defect held. A relaxation stops, often at its first step in the second functional, once it is predicted to gain under 4 meV more in the first or 8 meV in the second, and that gain is counted. One that runs out of steps may have up to 50 meV left. The size correction (after Kumagai and Oba) uses a static permittivity of 13 to 25 by axis. Of two sites it is on the one that is lowest at a charge of +1, by 0.09 eV in PBEsol. Its other charges were started only there, and on another site its levels may differ.", "Only the nearest neighbours are listed, so longer bonds may be left out.", "In such a compound of Bi, HSE06's gap may be too wide as well as too narrow, and the levels' depths err with it.", "The remaining notes are on the crystal's structure and ground state.", "Without spin–orbit coupling, the gap in r²SCAN+rVV10 of a compound of Pb, Bi or Po can be far wider than the real one, as it is in PbTe and Bi₂Te₃.", "With spin–orbit coupling a gap in r²SCAN+rVV10 is usually too narrow, so it needn't be nearer the real one than the gap without."], "caution": "Some of these results are doubtful; see the notes after them.", "structure": {"cell": {"a": 11.186, "b": 3.8, "c": 12.283, "beta": 116.81}, "sites": [["Bi", "2e", 0.0936, 0.25, 0.388], ["In", "2e", 0.2401, 0.25, 0.7764], ["In", "2e", 0.4498, 0.25, 0.3563], ["Ga", "2e", 0.6666, 0.25, 0.9058], ["S", "2e", 0.0109, 0.25, 0.7803], ["S", "2e", 0.2381, 0.25, 0.1309], ["S", "2e", 0.4584, 0.25, 0.7336], ["S", "2e", 0.6418, 0.25, 0.0769], ["S", "2e", 0.656, 0.25, 0.5688], ["S", "2e", 0.8593, 0.25, 0.396]], "relaxed_in": "r²SCAN+rVV10", "starting_structure": "a calculated one from the Materials Project"}, "values": {"host_band_gap_eV": 2.72, "stable_charges": [1, -1], "further_charges_may_be_stable": true, "transition_levels": [{"charges": "+1/-1", "above_valence_band_eV": 2.07, "below_conduction_band_eV": 0.65}]}, "ground_state": {"method": "r²SCAN+rVV10", "program": "our DFT code", "energy_above_hull_meV_per_atom": 0, "magnetic_order": "none"}, "notes_on_the_results": {"notes": ["VASP then ran HSE06 on four of the defect's structures and on the perfect cell, with the atoms held. Those are the states that were stable in r²SCAN or might become so, and the hybrid hasn't tested any other charge. The valence-band top is the perfect cell's highest level, moved by r²SCAN's step from its k-point to the true top, and the gap of 2.7 eV is HSE06's by our DFT code. These values leave out spin–orbit coupling, which narrows the ground state's gap by 0.31 eV.", "As the Fermi level rises through the gap, the defect's charge goes from +1 to −1. (+1/−1) lies 2.07 eV above the valence-band top and 0.65 eV below the conduction-band bottom. It takes more than one electron at once, but there the charge 0 lies 0.05 eV higher, so near that a negative U isn't shown.", "Counting from the valence-band top, the study from r²SCAN+rVV10's energies, in the same gap, has (+1/0) at 1.87 eV; (0/−1) unsettled at 2.14 eV. That study's energy at a charge of 0 isn't plain r²SCAN's, whose self-interaction tends to spread a carrier. The trapped electron's energy is taken from its orbital, as calculated in the same structure without that carrier. Not all of that study's levels are settled.", "At a charge of +1, it has 6 S at 2.53 to 2.65 Å, where In had 6 S at 2.59 to 2.71 Å. At a charge of −1, it has 6 S at 2.75 to 2.95 Å, where In had 6 S at 2.59 to 2.71 Å.", "With self-interaction taken out, the study in r²SCAN traps an electron 0.84 eV from the conduction-band bottom, at a charge of 0. Methods can differ by half an eV or more on such a carrier, even on one structure."]}, "run_times": {"this_property": ["Our DFT code, r²SCAN single point, 2 runs (20 atoms): 8 s (24 k-points) and 22 s (84 k-points) on 4 vCPUs (AMD EPYC 9R45).", "Our DFT code, r²SCAN single point with band energies, 5 runs (20 atoms): from 17 s (24 k-points, bands at 45 k-points) to 27 s (24 k-points, bands at 57 k-points) on 4 vCPUs, summing to 1.8 min.", "Our DFT code, HSE06 single point with band energies (20 atoms, 20 k-points, bands at 5 k-points): 2.4 min on 32 vCPUs (AMD EPYC).", "Our DFT code, r²SCAN DFPT Γ-point phonons, permittivity and Born charges with their ground state (20 atoms, 40 k-points, further k-points of its own for the field's response): 2.2 min on 16 vCPUs (Intel Xeon).", "pydefect, finite-size charge corrections, 19 runs: 2 to 3 s each on 4 vCPUs, summing to 44 s.", "Its runs, timed or not, include those on the perfect crystal, and the semilocal search for the defect's structures."]}}